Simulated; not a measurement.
{"formula": "Co2O3", "space_group": "R-3c", "property": "Bader charges", "method": {"name": "r²SCAN+U (U = 2.3 eV on Co), with Bader's analysis of the density", "program": "our DFT code", "known_error": "In our tests on over 100 crystals, our DFT code's and VASP's mean charges of an element differed by 0.01 e in the median, and by about 0.3 e at most, in perchlorates, where our DFT code's match a calculation with all the electrons."}, "notes": ["A Bader charge is not an oxidation state: in a salt it's usually smaller, and in an alloy it also counts how the atoms share the space.", "Our own script averages the atoms' charges, and gives any maximum of the density on a bond between two like atoms of a non-metal or metalloid to those atoms.", "The remaining notes are on the crystal's structure and ground state.", "In a compound of low-spin Fe, Co or Ni without moments, the gap in r²SCAN+U can be too wide as well as too narrow."], "structure": {"cell": {"a": 4.767, "c": 12.938}, "sites": [["Co", "12c", 0, 0, 0.1528], ["O", "18e", 0.3028, 0, 0.25]], "relaxed_in": "r²SCAN+U (U = 2.3 eV on Co)", "starting_structure": "a calculated one from the Open Quantum Materials Database"}, "values": {"mean_charges_e": {"Co": 1.52, "O": -1.02}, "mean_basin_volumes_Å3": {"Co": 7.1, "O": 9.4}}, "ground_state": {"method": "r²SCAN+U", "program": "our DFT code", "energy_above_hull_meV_per_atom": 44, "magnetic_order": "none"}, "run_times": {"this_property": ["Our DFT code, r²SCAN+U single point with Bader charges (10 atoms, 448 k-points): 25 s on 4 vCPUs (Intel Xeon)."]}}